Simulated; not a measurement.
{"formula": "PtS2", "space_group": "R-3m", "property": "relaxed structure and formation energy", "method": {"name": "r²SCAN+rVV10", "program": "dft", "known_error": "On layered crystals in our tests, it missed measured formation enthalpies by 0.08 eV per atom and volumes by 1.9% on average. Its competing phases and elements may have used one too. Put on one zero, their energies agreed within 0.13 meV per atom in nine of ten, but about one magnetic run in fifty ended in another state."}, "notes": ["A learned potential took the relaxation's first steps, and DFT finished it. No distortion of lower symmetry was looked for, except any that an order of spins or orbitals brings, so the crystal may be unstable against one.", "The values with spin–orbit coupling rest on a further run, with no atom moved. All the others leave it out.", "The hull is built from a list of measured and predicted phases of these elements, in the same method. Most of those were relaxed by a learned potential and then loosely by DFT, which in a few left the potential's cell as it was.", "In our tests the cohesive energies of 22 transition metals missed by 0.4 eV per atom on average, and a compound carries its elements' errors in proportion.", "The formation energy is relative to fcc Pt and orthorhombic S₈.", "The gap in r²SCAN+rVV10 is typically 20 to 30% too narrow, by our tests."], "structure": {"cell": {"a": 3.529, "c": 16.569}, "sites": [["Pt", "3a", 0, 0, 0], ["S", "6c", 0, 0, 0.2583]], "relaxed_in": "r²SCAN+rVV10", "before_relaxation": {"source": "a calculated one from the Open Quantum Materials Database", "space_group": "R-3m", "cell": {"a": 3.575, "c": 17.304}, "sites": [["Pt", "3a", 0, 0, 0], ["S", "6c", 0, 0, 0.2622]]}}, "values": {"formation_energy_eV_per_atom": -0.434, "energy_above_hull_meV_per_atom": 9, "cohesive_energy_eV_per_atom": 4.53, "band_gap_eV": 1.15, "gap_is_direct": false, "least_direct_gap_eV": 1.35, "density_g_per_cm3": 7.23, "volume_Å3_per_atom": 19.85, "magnetic_order": "none", "formation_energy_with_spin_orbit_eV_per_atom": -0.438, "band_gap_with_spin_orbit_eV": 1.17, "least_direct_gap_with_spin_orbit_eV": 1.38, "dimensions_of_bonding": 2, "is_polar": false, "nearest_neighbours_Å": {"Pt–S": 2.39}, "neighbours": {"Pt": "6 S at 2.39 Å [PtS₆ octahedron, angles 85 to 95°]", "S": "3 Pt at 2.39 Å"}, "shortest_distances_of_other_pairs_Å": {"Pt–Pt": 3.53}, "lowest_mixture_of_other_formulas": [{"formula": "PtS", "space_group": "P4_2/mmc", "share_of_atoms": 0.667, "formation_energy_eV_per_atom": -0.518, "structure_is_from": "the Materials Project"}, {"formula": "S", "share_of_atoms": 0.333}], "energy_above_that_mixture_meV_per_atom": -89}, "measured": ["Measured on PtS2 (P-3m1): band gap 0.7 eV (powder, quoted from Hulliger).", "Measured on PtS2 (P-3m1): band gap 0.95 eV.", "Measured on PtS2 (P-3m1): cohesive energy 4.25 eV per atom (heats of formation).", "Measured on PtS2 (P-3m1): density 7.66 g/cm³ (298 K).", "Measured on PtS2 (P-3m1): formation enthalpy -26.64 kcal/mol, or -0.3851 eV/atom (298 K).", "Measured on PtS2 (P-3m1): formation enthalpy -26 kcal/mol, or -0.376 eV/atom (298 K).", "Measured on PtS2 (P-3m1): formation enthalpy -108.8 kJ/mol, or -0.3759 eV/atom.", "Measured on PtS2 (P-3m1): volume 18.26 Å³/atom (diffraction)."], "notes_on_the_results": {"notes": ["Through its 6 S, Pt shares edges with 6 Pt.", "The strongest bonds, judged by their lengths, form layers, and the shortest contact between those is S–S at 3.66 Å.", "The crystal lies 9 meV per atom above another structure of this formula, a measured one (COD 1541044) in space group P-3m1. That structure has a formation energy of −0.444 eV per atom and 18.7 Å³ per atom, and is listed with 3 atoms in its primitive cell. On its own mesh of k-points, that structure's gap is 0.9 eV in r²SCAN+rVV10 (a full calculation, which looks between those k-points, may find it up to 1 eV narrower, or closed).", "No moments survive from a start with parallel spins.", "The band gap is indirect, from a point near k = (0.17, 0, 0.67) to a point near k = (0.25, 0.25, 0). The least direct gap lies at a point near k = (0.23, 0, 0.9). Here k is in the reciprocal axes of the conventional cell."]}, "run_times": {"relaxation_and_ground_state": ["The learned potential PET-MAD, first guess at the structure, which DFT may not use (3 atoms): 12 s on 4 vCPUs (AMD EPYC).", "r²SCAN+rVV10 single point, 2 runs (3 atoms): 4 s (108 k-points) and 5 s (196 k-points, spin-polarised) on 4 vCPUs.", "r²SCAN+rVV10 relaxation, 2 runs (3 atoms): 7 s (196 k-points, 7 steps) and 8 s (784 k-points, 5 steps) on 4 vCPUs (AMD EPYC).", "r²SCAN+rVV10 single point with band energies, 2 runs (3 atoms, 196 k-points): 4 s (bands at 31 k-points) and 6 s (bands at 100 k-points) on 4 vCPUs.", "r²SCAN+rVV10+SOC single point with band energies (3 atoms, 108 k-points, bands at 13 k-points): 6 s on 4 vCPUs (Intel Xeon).", "Together these used 3.5 vCPU-minutes."]}}